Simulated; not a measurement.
{"fragment": "SiH2CH3", "formula": "SiCH5", "face": "tetragonal WSi₂(112)", "about": "Part of a network of reactions for the thermal atomic layer deposition of WSi2 on itself. The slab was cut from the crystal at rev-vdW-DF2's lattice (a = 3.226, c = 7.858 Å), and is 8.4 Å thick, with its lowest 57% of atoms held and Si outermost. In rev-vdW-DF2 it had the lowest surface energy of 19 endings of 9 low-index faces that aren't polar, each in its smallest cell, at chemical potentials midway between those of the film's equilibria with its two neighbouring solids. In rev-vdW-DF2's tests of this slab with Cl, CO and an adatom, a finer k-mesh than the energies' moved an energy of adsorption by up to 0.005 eV (0.3%), a wider cell (where the site was the same) by 0.04 eV (2.4%), and more held layers by 0.09 eV (5.5%), where the percentages are of those energies' mean size. Its outer atoms shift off their symmetric places, in patterns that lie within 0.02 eV a cell of one another. The film is taken to be this form of the crystal, though it may grow in another, or be amorphous.", "method": "Plane-wave PAW DFT. rev-vdW-DF2 made the structures and vibrations, from starts that learned potentials proposed, and r²SCAN+rVV10, optB88-vdW and RPBE are single points on those structures. optB88-vdW is close kin to rev-vdW-DF2, so their agreement shows little, and RPBE has no dispersion, so it binds large fragments too weakly. A star marks what is adsorbed. Each fragment is alone in its cell on a clean face, where a film that grows is crowded and rough. Energies are electronic, with no zero-point energy unless they say so. The slab is W24Si60, with its lowest 48 atoms held, in a cell of 1.24 nm² by 25 Å, with a dipole correction. Its k-mesh is 2×2 shifted for structures and 3×3 for energies, which are extrapolated from a Gaussian smearing of 0.2 eV. Each energy had a search for lower electronic states. rev-vdW-DF2's also tested for a magnet, and the other methods have spin only where it found one. Free molecules and solids were relaxed in rev-vdW-DF2 too, in cells and meshes of their own, and each method has one cutoff for them and the slab. Atoms count as bonded within 1.22 times the sum of their covalent radii plus 0.1 Å, and hollows of different stacking aren't told apart. Wavenumbers are with the slab held still, so by the reduced mass the stretch of a bond to one of its atoms is too low, by up to about half where that atom is much the lighter.", "search": "The learned potential PET-MAD relaxed 40 starts, which were made by docking it at random sites. It then tried 16 changes to the lowest. Another learned potential relaxed 96 more starts. DFT relaxed 5 of the proposed structures.", "known_errors": ["Against 9 binding energies of H, O and small molecules on Ru, Rh and Ir, derived from measurements, the mean absolute error was 0.33 eV (29% of the mean size) in rev-vdW-DF2, 0.49 (43%) in r²SCAN+rVV10, 0.33 (29%) in optB88-vdW and 0.29 (25%) in RPBE. In rev-vdW-DF2, all of them were too strong. RPBE's error is mostly that of NH₃ and two alkanes, which it binds too weakly or not at all. In rev-vdW-DF2, 7 differences between them of over 0.2 eV (0.61 on average) were 25% off, and 100% had the right sign. So rev-vdW-DF2 missed our pass mark (0.2 eV and 25%, with differences under 50% off and 85% right in sign). Trends between faces are barely tested. No measured case had a halogen, a precursor or a large ligand, or was on Mo or a compound.", "A random 75 early fragments were searched again, about three times as hard and from another seed. In rev-vdW-DF2 that found a state over 0.1 eV lower (3% of a mean formation energy) in 6 of them, by at most 0.8 eV. The larger ones among them had had about 50 to 65 starts on PET-MAD, where later ones have 112."], "first_starts_that_became_something_else_on_PET-MAD": {"SiHCH3* + H*": 4}, "formation_energy_eV": {"reaction": "CH4(g) + SiH4(g) → SiH2CH3* + 1.5 H2(g)", "rev-vdW-DF2": -0.67, "r²SCAN+rVV10": -0.72, "optB88-vdW": -0.7, "RPBE": -0.2, "range": "0.52 eV, 91% of their mean size (0.05 eV without RPBE)", "signs": "agree"}, "in_rev-vdW-DF2": {"bonded": "Si to 1 Si", "bonds_to_the_slab_Å": {"Si5–Si(s)": [2.35]}, "own_bonds_Å": {"C1–H2": 1.1, "C1–H3": 1.1, "C1–H4": 1.1, "C1–Si5": 1.88, "Si5–H6": 1.5, "Si5–H7": 1.5}, "bader_charge_e": 0.13, "bader_charges_e": {"C1": -0.71, "H2": 0.02, "H3": 0.01, "H4": 0.02, "Si5": 2.09, "H6": -0.65, "H7": -0.65}, "work_function_eV": {"clean": 4.63, "with_it": 4.48}, "largest_move_of_a_slab_atom_Å": 0.11, "wavenumbers_cm-1": "29 51 68 146 154 281 411 578 645 687 833 859 903 1235 1402 1404 2114 2121 2942 3017 3022", "structure_Å": "C1 0.00 0.00 3.18; H2 -1.04 0.05 2.84; H3 0.41 -0.97 2.87; H4 0.01 0.04 4.28; Si5 1.01 1.42 2.46; H6 2.43 1.35 2.93; H7 0.45 2.74 2.89; Si(s) 1.05 1.38 0.11"}, "doubts": ["Some of these results are doubtful; see the notes after them."], "notes_on_the_results": {"doubts": ["In DFT 1 of its 5 starts didn't stay whole, and the lowest of those became SiHCH3* + H*, so this minimum may be a high and short-lived one, whose energy is no guide to how strongly the face binds it."]}, "run_times": ["a search for a fragment's poses with the learned potential PET-MAD (91 atoms): 167 s on 16 vCPUs (AMD EPYC).", "relaxations with a learned potential, and not DFT (91 atoms): 15 s on one shared H100.", "rev-vdW-DF2 relaxation of a slab, 6 runs (84 to 91 atoms): 26 to 280 s each on 16 vCPUs (AMD EPYC).", "rev-vdW-DF2 single point on a slab, with a search for lower electronic states, 3 runs (84 to 91 atoms): 16 to 268 s each on 16 vCPUs (AMD EPYC).", "r²SCAN+rVV10 single point on a slab, with a search for lower electronic states, 2 runs (84 to 91 atoms): 82 to 103 s each on 16 vCPUs (AMD EPYC).", "optB88-vdW single point on a slab, with a search for lower electronic states, 2 runs (84 to 91 atoms): 29 to 55 s each on 16 vCPUs (AMD EPYC).", "RPBE single point on a slab, with a search for lower electronic states, 2 runs (84 to 91 atoms): 19 to 39 s each on 16 vCPUs (AMD EPYC).", "rev-vdW-DF2 force constants of an adsorbate by finite differences in the DFT code, 2 runs (91 atoms): 217 to 401 s each on 16 vCPUs (AMD EPYC)."]}